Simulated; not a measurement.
{"formula": "NiF2", "space_group": "P4_2/mnm", "property": "lattice thermal conductivity", "of": {"temperature_K": 600}, "method": {"name": "the phonons' Boltzmann equation with three-phonon, four-phonon and isotope scattering but none by spins, and wave-like tunnelling between branches, on forces from r²SCAN+U", "program": "The DFT code, phono3py 4.13 and FourPhonon 1.3, with our own scripts for the force constants", "known_error": "In our test of r²SCAN near 300 K on 44 crystals that are bonded in three dimensions, it lay typically 13% above single crystals' measured values and 50% above polycrystals', and one in ten was off by a factor of 2. None of those was a metal or a magnet, or held hydrogen."}, "notes": ["The conductivity is a mean over directions, for the perfect lattice as it is at 0 K, whether or not that survives to this temperature.", "The force constants were fitted to the forces in 108 randomly displaced supercells, with Born charges found by perturbation theory with PBEsol+U, on the crystal as relaxed in that, with a U of 6.2 eV on Ni.", "The forces are those of the antiferromagnetic state that was calculated, at 0 K. Heat that the spins carry is left out, and so is their scattering of phonons. That scattering would lower the lattice's part, above all where the spins are disordered. In our test at 300 K, MnF₂, MnO and MnTe, and NiO and Fe₂O₃ with a U, came out at 0.7 to 1.4 times their measured conductivities, but Cr₂O₃ at 3.4 times.", "The strongest bonds set the cubic forces' share, which says little of a loosely held atom.", "The carriers' medians are weighted by the heat that each mode carries, and that of the free path needn't be the product of the other two. These medians follow whichever modes still carry the heat, so more scattering can raise them.", "Branches are counted from the lowest at each wavevector.", "The phonons' mesh has 2,057 wavevectors, and a listed mode's share of the heat is that of all its equivalent wavevectors together. The modes nearest Γ also stand for the longer waves that the mesh misses, so their shares, and those of the lowest frequencies, depend on the mesh. The four-phonon rates are sampled at random, so the lifetime and share of a mode that is scattered mostly that way can be far off.", "Tunnelling between branches is in the conductivity, and is left out of the shares of the heat and of the medians.", "The grains' walls are taken to scatter every phonon. The values by axis within one grain have the bulk crystal's tunnelling.", "The heat capacity and the diffusivity too are the vibrations' alone.", "Wavevectors q are in the reciprocal axes of the conventional cell.", "The remaining notes are on the crystal's structure and ground state.", "In our tests on five chlorides and bromides, the gap in r²SCAN with a U was up to 1.5 eV too narrow. We have tested no fluoride, whose gap may be several eV too narrow.", "r²SCAN+U can choose the wrong magnetic order, or give one to a crystal that really has none."], "values": {"conductivity_W_per_m_K": 8.1, "conductivity_by_axis_W_per_m_K": {"a": 6.6, "b": 6.6, "c": 11}, "isotopically_pure_conductivity_W_per_m_K": 8.2, "conductivity_in_100_nm_grains_W_per_m_K": 6.7, "conductivity_by_axis_within_one_100_nm_grain_W_per_m_K": {"a": 5.4, "b": 5.4, "c": 9.2}, "frequency_below_which_heat_is_carried_in_100_nm_grains_cm-1": {"50%": 123, "90%": 241}, "percent_of_heat_by_the_lowest_three_branches_in_100_nm_grains": 56, "lattice_thermal_diffusivity_mm2_per_s": 2.3, "isochoric_heat_capacity_MJ_per_m3_K": 3.55, "heat_carriers": {"median_free_path_nm": 9.7, "median_speed_km_per_s": 3.0, "median_lifetime_ps": 2.9, "percent_of_heat_capacity_that_carries_half_the_heat": 3.8}, "frequency_below_which_heat_is_carried_cm-1": {"50%": 108, "90%": 226}, "percent_of_heat_by_frequency_cm-1": {"0 to 50": 23, "50 to 100": 23, "100 to 150": 25, "150 to 200": 14, "200 to 250": 8, "250 to 300": 4, "over 300": 3}, "percent_of_heat_by_branch": {"1": 31, "2": 21, "3": 10, "4": 13, "5": 6, "6": 4, "7 to 18": 15}, "modes_that_carry_the_most_heat": [{"branch": 1, "at": "q = (1/11, 0, 1/17)", "equivalent_wavevectors": 8, "frequency_cm-1": 27, "speed_km_per_s": 3.0, "lifetime_ps": 53, "percent_of_heat": 2.3}, {"branch": 1, "at": "q = (1/11, 0, 0)", "equivalent_wavevectors": 4, "frequency_cm-1": 20, "speed_km_per_s": 3.1, "lifetime_ps": 84, "percent_of_heat": 2.3}, {"branch": 3, "at": "q = (0, 0, 1/17)", "equivalent_wavevectors": 2, "frequency_cm-1": 43, "speed_km_per_s": 6.7, "lifetime_ps": 28, "percent_of_heat": 1.8}, {"branch": 2, "at": "q = (1/11, 1/11, 1/17)", "equivalent_wavevectors": 8, "frequency_cm-1": 41, "speed_km_per_s": 3.7, "lifetime_ps": 24, "percent_of_heat": 1.4}, {"branch": 2, "at": "q = (1/11, 0, 1/17)", "equivalent_wavevectors": 8, "frequency_cm-1": 35, "speed_km_per_s": 4.1, "lifetime_ps": 17, "percent_of_heat": 1.4}, {"branch": 3, "at": "q = (1/11, 0, 0)", "equivalent_wavevectors": 4, "frequency_cm-1": 36, "speed_km_per_s": 5.4, "lifetime_ps": 15, "percent_of_heat": 1.3}, {"branch": 2, "at": "q = (1/11, 0, 0)", "equivalent_wavevectors": 4, "frequency_cm-1": 30, "speed_km_per_s": 4.6, "lifetime_ps": 22, "percent_of_heat": 1.3}, {"branch": 3, "at": "q = (1/11, 0, 1/17)", "equivalent_wavevectors": 8, "frequency_cm-1": 56, "speed_km_per_s": 6.2, "lifetime_ps": 6.5, "percent_of_heat": 1.2}], "heat_capacity_weighted_anharmonic_linewidth_percent_of_frequency": 3.2, "cubic_forces_at_classical_thermal_displacements_percent_of_harmonic": 28, "four_phonon_percent_of_heat_carrying_phonons_scattering": 17, "tunnelling_percent_of_conductivity": 4}, "structure": {"cell": {"a": 4.663, "c": 3.073}, "sites": [["Ni", "2a", 0, 0, 0], ["F", "4f", 0.303, 0.303, 0]], "relaxed_in": "r²SCAN+U (U = 2.4 eV on Ni)", "starting_structure": "a measured one from the Crystallography Open Database"}, "ground_state": {"method": "r²SCAN+U", "program": "dft", "energy_above_hull_meV_per_atom": 0, "magnetic_order": "antiferromagnetic"}, "notes_on_the_results": {"notes": ["The conductivity would be 23% higher without four-phonon scattering, and 2% lower in the relaxation-time approximation.", "Our own correction for the longest sound waves, which phono3py's mesh samples poorly, gives 7% of the conductivity.", "Tunnelling isn't calculated again for the mean values without four-phonon scattering, with one isotope of each element and in grains, but is held at 0.35 W/(m K).", "By the fitted force constants, the lowest optical mode at Γ is 60 cm⁻¹, moving the atoms mostly perpendicular to c, with 100% of its kinetic energy on F; and the lowest mode of the waves that double the cell, at M, is 93 cm⁻¹, moving the atoms mostly perpendicular to c, with 75% of its kinetic energy on Ni and 25% on F.", "A separate calculation of its harmonic spectrum, by frozen waves, found no imaginary mode at its own wavevectors."]}, "run_times": {"this_property": ["Drawing of randomly displaced supercells: 1 s on 4 vCPUs (AMD EPYC).", "r²SCAN+U single point, 106 runs (spin-polarised): from 10 s (18 atoms, 18 k-points) to 39 s (30 atoms, 12 k-points) on 4 vCPUs (AMD EPYC), summing to 40 min.", "r²SCAN+U single point, 6 runs (30 atoms, spin-polarised): from 12 s (18 k-points) to 21 s (3×3×3 k-mesh) on 16 vCPUs (AMD EPYC), summing to 98 s.", "PBEsol+U single point, 2 runs (6 atoms, spin-polarised): 7 s (128 k-points) and 11 s (512 k-points) on 4 vCPUs (AMD EPYC).", "PBEsol+U relaxation (6 atoms, 128 k-points, spin-polarised, 5 steps): 10 s on 4 vCPUs (AMD EPYC).", "PBEsol+U single point with band energies, 2 runs (6 atoms, 512 k-points, spin-polarised): 10 s (bands at 36 k-points) and 14 s (bands at 166 k-points) on 4 vCPUs (AMD EPYC).", "PBEsol+U DFPT permittivity and Born charges with their ground state (6 atoms, 128 k-points, spin-polarised): 58 s on 4 vCPUs (AMD EPYC).", "phono3py and FourPhonon, phonon Boltzmann transport with three-phonon scattering and randomly sampled four-phonon processes, after a fit of force constants to given forces (6 atoms, 2,057 three-phonon q-points): 4.0 min on 16 vCPUs (AMD EPYC).", "Together these used 4.3 vCPU-hours."]}}